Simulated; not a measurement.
{"formula": "Na2AgPtO4", "space_group": "P2/m", "property": "effective masses", "method": {"name": "r²SCAN without spin–orbit coupling or phonons, as the bare bands' conductivity masses, averaged over each edge's carriers at 300 K", "program": "The DFT code and BoltzTraP2 26.3.1"}, "notes": ["A carrier's mass is the harmonic mean over directions.", "The distance to the next band is the least at one k-point, among the states within 0.1 eV of the edge.", "The masses are averaged over magnetic domains.", "The moments are held in their order, which a real crystal may have lost at 300 K. Another order, even of nearly the same energy, can halve or double a heavy mass.", "The magnetic cell is 4 times as large as the crystal's primitive cell. That folds the bands, so the next band can be the same one, brought from another wavevector.", "The remaining notes are on the crystal's structure and ground state.", "A non-collinear magnetic order, of which none was calculated, may be lower.", "r²SCAN can choose the wrong magnetic order, or give one to a crystal that really has none."], "caution": "Some of these results are doubtful; see the notes after them.", "values": {"electron_mass_mₑ": 4.4, "electron_masses_by_direction_mₑ": {"along [101]": 2.1, "along b": 5.3, "at 5° from [10−1]": 29}, "electron_density_of_states_mass_mₑ": 9.6, "effective_density_of_conduction_states_at_300_K_per_cm3": 7.4e+20, "distance_to_the_next_conduction_band_of_its_spin_eV": 0.0, "hole_mass_mₑ": 1.8, "hole_masses_by_direction_mₑ": {"along [101]": 1.1, "along b": 1.2, "at 6° from [10−1]": 38}, "hole_density_of_states_mass_mₑ": 3.8, "effective_density_of_valence_states_at_300_K_per_cm3": 1.8e+20, "distance_to_the_next_valence_band_of_its_spin_eV": 0.08}, "structure": {"cell": {"a": 5.727, "b": 3.12, "c": 6.128, "beta": 117.35}, "sites": [["Na", "1a", 0, 0, 0], ["Na", "1h", 0.5, 0.5, 0.5], ["Ag", "1c", 0, 0, 0.5], ["Pt", "1e", 0.5, 0.5, 0], ["O", "2m", 0.459, 0, 0.1962], ["O", "2n", 0.1091, 0.5, 0.7748]], "relaxed_in": "r²SCAN", "starting_structure": "a calculated one from the Alexandria database"}, "ground_state": {"method": "r²SCAN", "program": "dft", "energy_above_hull_meV_per_atom": 30, "magnetic_order": "antiferromagnetic"}, "notes_on_the_results": {"notes": ["The gap of these bands, 0.46 eV, is well under HSE06's, 1.70, so their edges may be other states than the real ones, or have other shapes.", "The remaining notes are on the crystal's structure and ground state.", "In its magnetic order, a distortion shifts atoms by up to 0.05 Å, which is averaged out in the structure that is given.", "Without a U, the gap in r²SCAN of a compound with moments on an open d shell can be several times too narrow."], "on_the_method": {"known_error": "We have no test on magnets or on bands as narrow as its electrons', whose masses depend strongly on the functional, and whose real carriers often hop as small polarons."}}, "run_times": {"this_property": ["r²SCAN single point with band energies, 6 runs (32 atoms, 256 k-points, spin-polarised): from 2.1 min (bands at 2 k-points) to 4.2 min (bands at 320 k-points) on 16 vCPUs (Intel Xeon), summing to 19 min.", "BoltzTraP2, band interpolation and Boltzmann transport (32 atoms, 8 bands, 592 irreducible k-points): 8 s on 4 vCPUs (AMD EPYC).", "Together these used 5.2 vCPU-hours."]}}